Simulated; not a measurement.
{"formula": "NiInGaF6", "space_group": "P312", "property": "magnetic ordering temperature, exchange couplings and magnons", "method": {"name": "r²SCAN+U (U = 2.4 eV on Ni) fit to collinear orders' energies, with a classical Monte Carlo", "program": "The DFT code and UppASD 6.0.2", "known_error": "On oxides and fluorides with a U it was mostly too low, and came within a quarter of the measured ordering temperature for 7 of 9 in our first test but only 1 of 11 in a second, where it gave 0.1 to 2 times the measured one, and it was far too high for a ferromagnetic iodide."}, "notes": ["These values belong to the calculated collinear order, which may well not be the real one, and another order would have others.", "The couplings are from the energies of collinear orders, with the relaxed crystal held. 16 runs were made, in cells of up to 36 atoms. The k-meshes have 18 to 48 points.", "The model leaves out anisotropy, which can hold a collinear order against a small gain.", "The Curie–Weiss temperature is much rougher than an ordering temperature, and can have the wrong sign where couplings compete.", "A coupling's neighbours are the number of such pairs that an atom of its first site has, on average.", "With the same couplings, quantum spins S would have mean-field and Curie–Weiss temperatures (S + 1)/S times as large as these classical ones.", "With a U the couplings and magnons may still be too strong. Classical spins order too low, which can hide that in the temperature.", "The remaining notes are on the crystal's structure and ground state.", "In our tests on five chlorides and bromides, the gap in r²SCAN with a U was up to 1.5 eV too narrow. We have tested no fluoride, whose gap may be several eV too narrow.", "r²SCAN+U can choose the wrong magnetic order, or give one to a crystal that really has none."], "caution": "Some of these results are doubtful; see the notes after them.", "structure": {"cell": {"a": 5.212, "c": 6.013}, "sites": [["Ni", "1a", 0, 0, 0], ["In", "1d", "1/3", "2/3", 0.5], ["Ga", "1e", "2/3", "1/3", 0], ["F", "6l", 0.3492, 0.0475, 0.8231]], "relaxed_in": "r²SCAN+U (U = 2.4 eV on Ni)", "starting_structure": "a calculated one from the Alexandria database"}, "values": {"curie_temperature_K": null, "mean_field_temperature_K": null, "curie_weiss_temperature_K": -1.1, "model_keeps_the_order": false, "magnon_bandwidth_meV": null, "mean_spins_with_what_they_induce_μB": {"Ni": 2.0}, "chief_couplings": [{"pair": "Ni–Ni", "distance_Å": 5.21, "neighbours": 6, "J_meV": -0.03}, {"pair": "Ni–Ni", "distance_Å": 6.01, "neighbours": 2, "J_meV": -0.03}, {"pair": "Ni–Ni", "distance_Å": 7.96, "neighbours": 12, "J_meV": 0.0}]}, "ground_state": {"method": "r²SCAN+U", "program": "dft", "energy_above_hull_meV_per_atom": 99, "magnetic_order": "ferromagnetic", "kind_of_order_is_decided_in_this_method": false}, "notes_on_the_results": {"notes": ["They are fitted to E = −Σ J e·e over pairs of unit vectors, so a positive J favours parallel spins. There are 5 couplings, out to 9.0 Å, which take in those of longer bonds. Of the couplings, 1 is too small to tell from none, and taken as none. The fit misses the energies by 0.00 meV per spin, where those energies span 0.20 meV per spin. One of the orders lies 0.20 meV per spin below the calculated order.", "All of one atom's couplings add up to: Ni −0.27 meV.", "Cooled in UppASD, the model ends in a spiral with a period of about 6.9 Å, 0.22 meV per spin below this order. In that state the Ni–Ni pairs at 5.21 Å that are parallel in this order have a mean cosine of −0.50, and the Ni–Ni pairs at 6.01 Å that are parallel in this order have a mean cosine of −0.81.", "In a classical Monte Carlo (UppASD) the cooled state orders at 0.40 K, against 0.66 K in mean field. Since that state isn't the collinear order that was calculated, neither of its temperatures is given as a value.", "The remaining notes are on the crystal's structure and ground state.", "The lowest calculated mixture of competing phases rests on the fitted energy of Ni, with which that metal's compounds are usually off by 0.1 eV for each of its atoms, and seldom by over 0.3. Alloys and other metal-rich compounds of Ni are left out in r²SCAN+U, and one of them might lower the mixture.", "The magnetic order is undecided, since the lowest states are too close to rank with confidence.", "The gap depends on the order: in r²SCAN+U and on the same k-points, another state, with opposed spins and no net moment, has a gap that is 0.16 eV wider."]}, "run_times": {"this_property": ["r²SCAN+U single point, 6 runs (18 atoms, spin-polarised): from 20 s to 33 s (both of those: 48 k-points) on 4 vCPUs (AMD EPYC), summing to 2.7 min.", "r²SCAN+U single point, 10 runs (36 atoms, spin-polarised): from 17 s to 29 s (both of those: 18 k-points) on 16 vCPUs (AMD EPYC), summing to 3.5 min.", "UppASD, classical Heisenberg Monte Carlo temperature scan with the model's ground state (1 spin and 10 couplings per cell, supercells of some thousands of spins): 32 s on 16 vCPUs (AMD EPYC).", "Together these used 76 vCPU-minutes."]}}